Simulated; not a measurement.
{"formula": "Na2MgSn2S6", "space_group": "C2/m", "property": "relaxed structure and formation energy", "method": {"name": "r²SCAN", "program": "dft", "known_error": "On compounds other than oxides and halides in our tests, it missed measured formation enthalpies by 0.06 eV per atom and volumes by 1.6% on average. Its competing phases and elements may have used any of our builds. Put on one zero, their energies agreed within 0.13 meV per atom in nine of ten, but about one magnetic run in fifty ended in another state."}, "notes": ["A learned potential took the relaxation's first steps, and DFT finished it. No distortion of lower symmetry was looked for, except any that an order of spins or orbitals brings, so the crystal may be unstable against one.", "The values with spin–orbit coupling rest on a further run, with no atom moved. All the others leave it out.", "The hull is built from a list of measured and predicted phases of these elements, in the same method. Most of those were relaxed by a learned potential and then loosely by DFT, which in a few left the potential's cell as it was.", "A label such as S1 counts that element's sites, in the structure's order.", "The formation energy is relative to bcc Na, hcp Mg, grey Sn and orthorhombic S₈.", "Our list of phases has no other structure of this formula, so none was compared.", "The gap in r²SCAN is typically 20 to 30% too narrow, by our tests."], "values": {"formation_energy_eV_per_atom": -1.02, "energy_above_hull_meV_per_atom": 0, "cohesive_energy_eV_per_atom": 3.58, "band_gap_eV": 2.05, "gap_is_direct": false, "least_direct_gap_eV": 2.28, "density_g_per_cm3": 3.4, "volume_Å3_per_atom": 22.19, "magnetic_order": "none", "formation_energy_with_spin_orbit_eV_per_atom": -1.017, "band_gap_with_spin_orbit_eV": 2.05, "least_direct_gap_with_spin_orbit_eV": 2.28, "dimensions_of_bonding": 3, "is_polar": false, "nearest_neighbours_Å": {"Sn–S": 2.55, "Mg–S": 2.6, "Na–S": 2.86}, "neighbours": {"Na": "6 S (2 at 2.86, 2 at 2.91 and 2 at 2.92 Å) [NaS₆ octahedron, angles 79 to 102°]", "Mg": "6 S (2 at 2.60 and 4 at 2.64 Å) [MgS₆ octahedron, angles 87 to 93°]", "Sn": "6 S (2 at 2.55, 2 at 2.57 and 2 at 2.59 Å) [SnS₆ octahedron, angles 86 to 92°]", "S1": "2 Sn at 2.57 Å, 1 Mg at 2.60 Å and 2 Na at 2.92 Å", "S2": "2 Sn at 2.55 and 2.59 Å, 1 Mg at 2.64 Å and 2 Na at 2.86 and 2.91 Å"}, "shortest_distances_of_other_pairs_Å": {"Na–Na": 3.69, "Sn–Sn": 3.71, "Mg–Sn": 3.71}, "lowest_mixture_of_other_formulas": [{"formula": "Na2SnS3", "space_group": "C2/c", "share_of_atoms": 0.545, "formation_energy_eV_per_atom": -1.033, "structure_is_by_analogy": true}, {"formula": "SnS2", "space_group": "P-3m1", "share_of_atoms": 0.273, "formation_energy_eV_per_atom": -0.492, "structure_is_from": "the Materials Project"}, {"formula": "MgS", "space_group": "Fm-3m", "share_of_atoms": 0.182, "formation_energy_eV_per_atom": -1.677, "structure_is_from": "the Materials Project"}], "energy_above_that_mixture_meV_per_atom": -18}, "structure": {"cell": {"a": 6.449, "b": 11.175, "c": 7.113, "beta": 107.79}, "sites": [["Na", "4g", 0, 0.165, 0], ["Mg", "2c", 0, 0, 0.5], ["Sn", "4h", 0, 0.3321, 0.5], ["S", "4i", 0.2681, 0, 0.2918], ["S", "8j", 0.2398, 0.1717, 0.7142]], "relaxed_in": "r²SCAN", "before_relaxation": {"source": "a calculated one from the Alexandria database", "space_group": "C2/m", "cell": {"a": 6.485, "b": 11.245, "c": 7.221, "beta": 107.89}, "sites": [["Na", "4g", 0, 0.1657, 0], ["Mg", "2c", 0, 0, 0.5], ["Sn", "4h", 0, 0.3319, 0.5], ["S", "4i", 0.2659, 0, 0.2936], ["S", "8j", 0.24, 0.1714, 0.7137]]}}, "notes_on_the_results": {"notes": ["Through its 6 S, Na shares edges with 3 Na, 2 Mg and 4 Sn, and corners with 2 Mg and 4 Sn. Through its 6 S, Mg shares edges with 4 Na and 6 Sn, and corners with 4 Na. Through its 6 S, Sn shares edges with 4 Na, 3 Mg and 3 Sn, and corners with 4 Na.", "The relaxed crystal is itself among the listed phases, one from Alexandria.", "No moments survive from a start with parallel spins.", "The band gap is indirect, from a point near k = (0.14, 0.43, −0.37) to the zone-boundary point k = (0.5, 0.5, −0.5). The least direct gap lies at the zone-boundary point k = (0.5, 0.5, −0.5). Here k is in the reciprocal axes of the conventional cell."]}, "run_times": {"relaxation_and_ground_state": ["The learned potential PET-MAD, first guess at the structure, which DFT may not use (11 atoms): 13 s on 4 vCPUs (Intel Xeon).", "r²SCAN single point, 2 runs (11 atoms): 14 s (36 k-points, spin-polarised) and 24 s (180 k-points) on 4 vCPUs (Intel Xeon).", "r²SCAN relaxation (11 atoms, 36 k-points, 5 steps): 8 s on 4 vCPUs (AMD EPYC).", "r²SCAN single point with band energies (11 atoms, 36 k-points, bands at 109 k-points): 6 s on 16 vCPUs (AMD EPYC).", "r²SCAN single point with band energies, 2 runs (11 atoms, 36 k-points): 14 s (bands at 17 k-points) and 21 s (bands at 63 k-points) on 4 vCPUs (Intel Xeon).", "r²SCAN single point (11 atoms, 3×3×3 k-mesh): 10 s on 4 vCPUs (Intel Xeon).", "r²SCAN+SOC single point with band energies (11 atoms, 3×3×3 k-mesh, bands at 12 k-points): 14 s on 16 vCPUs (Intel Xeon).", "Together these used 12 vCPU-minutes."]}}